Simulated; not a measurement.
{"formula": "GaAlO3", "space_group": "Pna2_1", "property": "Raman spectrum", "method": {"name": "harmonic modes at Γ, from force constants, Born charges and Raman tensors by perturbation theory in r²SCAN, with Placzek's formula for a powder's areas at 532 nm and 300 K, off resonance", "program": "The DFT code, with our own scripts for the modes, their symmetries and their areas", "known_error": "In our tests on 40 insulators, half of 110 measured Raman lines were met within 1.4%, and nine in ten within 7%; the line of largest area was the one that is measured strongest in 8 of 10 crystals (whose spectra we took from memory), and no efficiency was set against a measured one."}, "notes": ["Strongest means of largest area. Widths aren't calculated, and a narrow line may stand taller.", "Only a few kinds of bond are examined in naming a mode's motion, so it may also stretch others.", "Stability away from Γ wasn't calculated.", "The remaining notes are on the crystal's structure and ground state.", "The gap in r²SCAN is typically 20 to 30% too narrow, by our tests."], "caution": "Some of these results are doubtful; see the notes after them.", "structure": {"cell": {"a": 4.94, "b": 8.513, "c": 9.063}, "sites": [["Ga", "4a", 0.1811, 0.1495, 0], ["Ga", "4a", 0.1848, 0.8421, 0.1862], ["Al", "4a", 0.1787, 0.4659, 0.2016], ["Al", "4a", 0.1888, 0.1576, 0.4093], ["O", "4a", 0.0175, 0.6793, 0.0592], ["O", "4a", 0.0301, 0.3359, 0.0597], ["O", "4a", 0.0372, 0.0126, 0.5605], ["O", "4a", 0.1491, 0.8308, 0.8223], ["O", "4a", 0.1511, 0.5073, 0.7909], ["O", "4a", 0.1685, 0.155, 0.7954]], "relaxed_in": "r²SCAN", "starting_structure": "a calculated one from the Materials Project"}, "values": {"lines_allowed_by_symmetry": 117, "strongest_line_cm-1": 715, "strongest_line_percent_of_area": 10, "strongest_line_efficiency_1e-9_per_cm_per_sr": 9.4, "total_efficiency_1e-9_per_cm_per_sr": 93, "lines": [{"frequency_cm-1": 100, "symmetry": "A1", "area_percent_of_strongest": 21, "kinetic_energy_and_motion": "Ga 58%, O 31%"}, {"frequency_cm-1": 105, "symmetry": "B1", "area_percent_of_strongest": 4, "kinetic_energy_and_motion": "O 49%, Al 28%, Ga 24%"}, {"frequency_cm-1": 109, "symmetry": "A2", "area_percent_of_strongest": 6, "kinetic_energy_and_motion": "Ga 58%, O 35%"}, {"frequency_cm-1": 129, "symmetry": "B2", "area_percent_of_strongest": 1, "kinetic_energy_and_motion": "Ga 47%, Al 29%, O 25%"}, {"frequency_cm-1": 139, "symmetry": "A2", "area_percent_of_strongest": 25, "kinetic_energy_and_motion": "O 43%, Al 34%, Ga 23%"}, {"frequency_cm-1": 141, "symmetry": "A1", "area_percent_of_strongest": 21, "kinetic_energy_and_motion": "Ga 73%, O 22%"}, {"frequency_cm-1": 147, "symmetry": "B1", "area_percent_of_strongest": 6, "kinetic_energy_and_motion": "Ga 65%, O 23%"}, {"frequency_cm-1": 158, "symmetry": "A1", "area_percent_of_strongest": 7, "kinetic_energy_and_motion": "Al 40%, Ga 31%, O 29%"}, {"frequency_cm-1": 160, "symmetry": "B2", "area_percent_of_strongest": 5, "kinetic_energy_and_motion": "Ga 78%, O 17%"}, {"frequency_cm-1": 163, "symmetry": "A2", "area_percent_of_strongest": 5, "kinetic_energy_and_motion": "Ga 67%, Al 17%, O 16%"}, {"frequency_cm-1": 166, "symmetry": "B1", "area_percent_of_strongest": "<1", "kinetic_energy_and_motion": "Ga 76%"}, {"frequency_cm-1": 184, "symmetry": "A2", "area_percent_of_strongest": 2, "kinetic_energy_and_motion": "Ga 80%"}, {"frequency_cm-1": 185, "symmetry": "B2", "area_percent_of_strongest": 1, "kinetic_energy_and_motion": "Ga 63%, O 25%"}, {"frequency_cm-1": 190, "symmetry": "A1", "area_percent_of_strongest": 6, "kinetic_energy_and_motion": "Ga 71%, O 16%"}, {"frequency_cm-1": 194, "symmetry": "A1", "area_percent_of_strongest": 17, "kinetic_energy_and_motion": "Al 38%, Ga 36%, O 26%"}, {"frequency_cm-1": 195, "symmetry": "A2", "area_percent_of_strongest": "<1", "kinetic_energy_and_motion": "Ga 62%, O 22%, Al 16%"}, {"frequency_cm-1": 207, "symmetry": "B2", "area_percent_of_strongest": 1, "kinetic_energy_and_motion": "Ga 63%, Al 21%, O 17%"}, {"frequency_cm-1": 208, "symmetry": "B1", "area_percent_of_strongest": "<1", "kinetic_energy_and_motion": "Ga 80%"}, {"frequency_cm-1": 213, "symmetry": "A2", "area_percent_of_strongest": "<1", "kinetic_energy_and_motion": "O 57%, Ga 22%, Al 21%"}, {"frequency_cm-1": 222, "symmetry": "A1", "area_percent_of_strongest": 7, "kinetic_energy_and_motion": "O 49%, Ga 35%, Al 17%"}, {"frequency_cm-1": 230, "symmetry": "A1", "area_percent_of_strongest": 7, "kinetic_energy_and_motion": "Ga 46%, O 31%, Al 23%"}, {"frequency_cm-1": 245, "symmetry": "A2", "area_percent_of_strongest": 3, "kinetic_energy_and_motion": "Ga 48%, O 35%, Al 17%"}, {"frequency_cm-1": 247, "symmetry": "B1", "area_percent_of_strongest": "<1", "kinetic_energy_and_motion": "Ga 64%, O 19%, Al 18%"}, {"frequency_cm-1": 247, "symmetry": "B2", "area_percent_of_strongest": 1, "kinetic_energy_and_motion": "Al 35%, O 33%, Ga 32%"}, {"frequency_cm-1": 264, "symmetry": "B2", "area_percent_of_strongest": 2, "kinetic_energy_and_motion": "Ga 51%, O 42%"}, {"frequency_cm-1": 265, "symmetry": "A2", "area_percent_of_strongest": 5, "kinetic_energy_and_motion": "Ga 67%, O 19%"}, {"frequency_cm-1": 268, "symmetry": "B1", "area_percent_of_strongest": 3, "kinetic_energy_and_motion": "Ga 54%, O 42%"}, {"frequency_cm-1": 270, "symmetry": "A1", "area_percent_of_strongest": 10, "kinetic_energy_and_motion": "Ga 64%, O 24%"}, {"frequency_cm-1": 274, "symmetry": "B1", "area_percent_of_strongest": 1, "kinetic_energy_and_motion": "Ga 68%, O 26%"}, {"frequency_cm-1": 281, "symmetry": "B2", "area_percent_of_strongest": "<1", "kinetic_energy_and_motion": "Ga 66%, O 30%"}, {"frequency_cm-1": 284, "symmetry": "B2", "area_percent_of_strongest": 1, "kinetic_energy_and_motion": "O 55%, Al 31%"}, {"frequency_cm-1": 292, "symmetry": "A2", "area_percent_of_strongest": 6, "kinetic_energy_and_motion": "O 71%, Al 20%"}, {"frequency_cm-1": 293, "symmetry": "B1", "area_percent_of_strongest": "<1", "kinetic_energy_and_motion": "O 61%, Ga 20%, Al 19%"}, {"frequency_cm-1": 296, "symmetry": "A1", "area_percent_of_strongest": 24, "kinetic_energy_and_motion": "O 76%, Al 16%"}, {"frequency_cm-1": 301, "symmetry": "A2", "area_percent_of_strongest": 1, "kinetic_energy_and_motion": "Ga 50%, O 27%, Al 23%"}, {"frequency_cm-1": 311, "symmetry": "B1", "area_percent_of_strongest": "<1", "kinetic_energy_and_motion": "O 63%, Al 25%"}, {"frequency_cm-1": 317, "symmetry": "B2", "area_percent_of_strongest": 2, "kinetic_energy_and_motion": "O 69%, Al 16%"}, {"frequency_cm-1": 331, "symmetry": "B1", "area_percent_of_strongest": "<1", "kinetic_energy_and_motion": "O 70%, Al 25%"}, {"frequency_cm-1": 337, "symmetry": "A1", "area_percent_of_strongest": 21, "kinetic_energy_and_motion": "O 62%, Ga 23%"}, {"frequency_cm-1": 338, "symmetry": "A2", "area_percent_of_strongest": "<1", "kinetic_energy_and_motion": "O 49%, Al 43%"}, {"frequency_cm-1": 346, "symmetry": "B2", "area_percent_of_strongest": "<1", "kinetic_energy_and_motion": "O 63%, Ga 22%"}, {"frequency_cm-1": 349, "symmetry": "B1", "area_percent_of_strongest": "<1", "kinetic_energy_and_motion": "O 51%, Al 37%"}, {"frequency_cm-1": 356, "symmetry": "B1", "area_percent_of_strongest": 2, "kinetic_energy_and_motion": "Al 54%, O 43%"}, {"frequency_cm-1": 356, "symmetry": "A1", "area_percent_of_strongest": 29, "kinetic_energy_and_motion": "O 66%, Al 24%"}, {"frequency_cm-1": 360, "symmetry": "A2", "area_percent_of_strongest": 2, "kinetic_energy_and_motion": "O 67%, Al 22%"}, {"frequency_cm-1": 363, "symmetry": "B2", "area_percent_of_strongest": 3, "kinetic_energy_and_motion": "Al 51%, O 42%"}, {"frequency_cm-1": 373, "symmetry": "A2", "area_percent_of_strongest": 2, "kinetic_energy_and_motion": "O 51%, Al 33%, Ga 16%"}, {"frequency_cm-1": 377, "symmetry": "B1", "area_percent_of_strongest": 1, "kinetic_energy_and_motion": "O 81%, Al 18%; stretches Ga–O"}, {"frequency_cm-1": 379, "symmetry": "B2", "area_percent_of_strongest": "<1", "kinetic_energy_and_motion": "O 59%, Al 32%"}, {"frequency_cm-1": 384, "symmetry": "A1", "area_percent_of_strongest": 10, "kinetic_energy_and_motion": "O 79%"}, {"frequency_cm-1": 392, "symmetry": "A1", "area_percent_of_strongest": 14, "kinetic_energy_and_motion": "O 80%, Al 16%; stretches Ga–O and Al–O"}, {"frequency_cm-1": 412, "symmetry": "B1", "area_percent_of_strongest": 2, "kinetic_energy_and_motion": "O 66%, Al 26%"}, {"frequency_cm-1": 415, "symmetry": "B2", "area_percent_of_strongest": 3, "kinetic_energy_and_motion": "O 52%, Al 38%; stretches Al–O"}, {"frequency_cm-1": 418, "symmetry": "A2", "area_percent_of_strongest": 1, "kinetic_energy_and_motion": "Al 60%, O 27%"}, {"frequency_cm-1": 420, "symmetry": "B1", "area_percent_of_strongest": "<1", "kinetic_energy_and_motion": "O 80%, Al 16%"}, {"frequency_cm-1": 422, "symmetry": "A1", "area_percent_of_strongest": 2, "kinetic_energy_and_motion": "O 69%, Al 23%"}, {"frequency_cm-1": 428, "symmetry": "B2", "area_percent_of_strongest": "<1", "kinetic_energy_and_motion": "O 89%; stretches Ga–O"}, {"frequency_cm-1": 433, "symmetry": "A2", "area_percent_of_strongest": "<1", "kinetic_energy_and_motion": "O 51%, Al 38%"}, {"frequency_cm-1": 433, "symmetry": "B1", "area_percent_of_strongest": 2, "kinetic_energy_and_motion": "O 67%, Al 31%"}, {"frequency_cm-1": 438, "symmetry": "A2", "area_percent_of_strongest": 1, "kinetic_energy_and_motion": "O 79%, Al 18%; stretches Ga–O and Al–O"}, {"frequency_cm-1": 438, "symmetry": "A1", "area_percent_of_strongest": 3, "kinetic_energy_and_motion": "Al 48%, O 42%; stretches Al–O"}, {"frequency_cm-1": 443, "symmetry": "B2", "area_percent_of_strongest": "<1", "kinetic_energy_and_motion": "Al 57%, O 27%, Ga 15%"}, {"frequency_cm-1": 455, "symmetry": "B1", "area_percent_of_strongest": 4, "kinetic_energy_and_motion": "Al 63%, O 34%"}, {"frequency_cm-1": 458, "symmetry": "A1", "area_percent_of_strongest": 3, "kinetic_energy_and_motion": "O 61%, Al 34%; stretches Al–O and Ga–O"}, {"frequency_cm-1": 464, "symmetry": "A2", "area_percent_of_strongest": "<1", "kinetic_energy_and_motion": "O 64%, Al 34%"}, {"frequency_cm-1": 466, "symmetry": "B2", "area_percent_of_strongest": 2, "kinetic_energy_and_motion": "O 55%, Al 24%, Ga 21%; stretches Ga–O"}, {"frequency_cm-1": 473, "symmetry": "A1", "area_percent_of_strongest": 9, "kinetic_energy_and_motion": "Al 49%, O 43%"}, {"frequency_cm-1": 483, "symmetry": "A1", "area_percent_of_strongest": 17, "kinetic_energy_and_motion": "O 56%, Al 36%"}, {"frequency_cm-1": 487, "symmetry": "B2", "area_percent_of_strongest": 5, "kinetic_energy_and_motion": "O 55%, Al 43%; stretches Al–O"}, {"frequency_cm-1": 488, "symmetry": "B1", "area_percent_of_strongest": 2, "kinetic_energy_and_motion": "O 70%, Al 24%"}, {"frequency_cm-1": 498, "symmetry": "B2", "area_percent_of_strongest": 2, "kinetic_energy_and_motion": "O 74%, Al 24%; stretches Al–O and Ga–O"}, {"frequency_cm-1": 499, "symmetry": "A2", "area_percent_of_strongest": "<1", "kinetic_energy_and_motion": "O 80%, Al 16%"}, {"frequency_cm-1": 512, "symmetry": "A2", "area_percent_of_strongest": "<1", "kinetic_energy_and_motion": "O 84%"}, {"frequency_cm-1": 524, "symmetry": "B1", "area_percent_of_strongest": 6, "kinetic_energy_and_motion": "O 75%, Al 24%"}, {"frequency_cm-1": 527, "symmetry": "A1", "area_percent_of_strongest": 10, "kinetic_energy_and_motion": "O 68%, Al 21%; stretches Ga–O and Al–O"}, {"frequency_cm-1": 530, "symmetry": "B2", "area_percent_of_strongest": 5, "kinetic_energy_and_motion": "O 59%, Al 40%"}, {"frequency_cm-1": 531, "symmetry": "A2", "area_percent_of_strongest": "<1", "kinetic_energy_and_motion": "O 89%; stretches Al–O and Ga–O"}, {"frequency_cm-1": 539, "symmetry": "A1", "area_percent_of_strongest": 60, "kinetic_energy_and_motion": "O 82%, Al 16%; stretches Al–O and Ga–O"}, {"frequency_cm-1": 550, "symmetry": "A1", "area_percent_of_strongest": 34, "kinetic_energy_and_motion": "O 54%, Al 45%"}, {"frequency_cm-1": 555, "symmetry": "B1", "area_percent_of_strongest": 9, "kinetic_energy_and_motion": "O 70%, Al 28%; stretches Al–O"}, {"frequency_cm-1": 557, "symmetry": "B2", "area_percent_of_strongest": "<1", "kinetic_energy_and_motion": "O 75%, Al 24%; stretches Al–O and Ga–O"}, {"frequency_cm-1": 569, "symmetry": "A2", "area_percent_of_strongest": "<1", "kinetic_energy_and_motion": "Al 77%, O 15%; stretches Al–O"}, {"frequency_cm-1": 579, "symmetry": "A1", "area_percent_of_strongest": 6, "kinetic_energy_and_motion": "O 76%, Al 23%; stretches Al–O"}, {"frequency_cm-1": 580, "symmetry": "B2", "area_percent_of_strongest": 4, "kinetic_energy_and_motion": "O 86%; stretches Ga–O"}, {"frequency_cm-1": 581, "symmetry": "B1", "area_percent_of_strongest": "<1", "kinetic_energy_and_motion": "O 83%; stretches Ga–O and Al–O"}, {"frequency_cm-1": 585, "symmetry": "A2", "area_percent_of_strongest": "<1", "kinetic_energy_and_motion": "O 93%; stretches Ga–O"}, {"frequency_cm-1": 606, "symmetry": "B1", "area_percent_of_strongest": 12, "kinetic_energy_and_motion": "O 80%, Al 19%; stretches Al–O"}, {"frequency_cm-1": 609, "symmetry": "B2", "area_percent_of_strongest": 5, "kinetic_energy_and_motion": "O 81%, Al 16%; stretches Al–O"}, {"frequency_cm-1": 614, "symmetry": "A2", "area_percent_of_strongest": 2, "kinetic_energy_and_motion": "O 80%, Al 18%; stretches Al–O"}, {"frequency_cm-1": 633, "symmetry": "A1", "area_percent_of_strongest": 12, "kinetic_energy_and_motion": "O 87%; stretches Ga–O"}, {"frequency_cm-1": 634, "symmetry": "A2", "area_percent_of_strongest": 3, "kinetic_energy_and_motion": "O 91%; stretches Ga–O"}, {"frequency_cm-1": 641, "symmetry": "A1", "area_percent_of_strongest": 22, "kinetic_energy_and_motion": "O 88%; stretches Al–O and Ga–O"}, {"frequency_cm-1": 647, "symmetry": "B2", "area_percent_of_strongest": "<1", "kinetic_energy_and_motion": "O 93%; stretches Ga–O"}, {"frequency_cm-1": 654, "symmetry": "B1", "area_percent_of_strongest": 4, "kinetic_energy_and_motion": "O 87%; stretches Al–O and Ga–O"}, {"frequency_cm-1": 658, "symmetry": "A2", "area_percent_of_strongest": 2, "kinetic_energy_and_motion": "O 88%; stretches Al–O and Ga–O"}, {"frequency_cm-1": 668, "symmetry": "B2", "area_percent_of_strongest": 2, "kinetic_energy_and_motion": "O 92%; stretches Ga–O"}, {"frequency_cm-1": 677, "symmetry": "B1", "area_percent_of_strongest": 3, "kinetic_energy_and_motion": "O 87%; stretches Ga–O"}, {"frequency_cm-1": 681, "symmetry": "A1", "area_percent_of_strongest": 24, "kinetic_energy_and_motion": "O 85%; stretches Ga–O and Al–O"}, {"frequency_cm-1": 684, "symmetry": "B2", "area_percent_of_strongest": 1, "kinetic_energy_and_motion": "O 89%; stretches Al–O"}, {"frequency_cm-1": 692, "symmetry": "A2", "area_percent_of_strongest": 2, "kinetic_energy_and_motion": "O 92%; stretches Al–O"}, {"frequency_cm-1": 700, "symmetry": "A1", "area_percent_of_strongest": 21, "kinetic_energy_and_motion": "O 91%; stretches Ga–O and Al–O"}, {"frequency_cm-1": 705, "symmetry": "B1", "area_percent_of_strongest": 36, "kinetic_energy_and_motion": "O 90%; stretches Al–O and Ga–O"}, {"frequency_cm-1": 713, "symmetry": "A2", "area_percent_of_strongest": 4, "kinetic_energy_and_motion": "O 88%; stretches Al–O"}, {"frequency_cm-1": 715, "symmetry": "A1", "area_percent_of_strongest": 100, "kinetic_energy_and_motion": "O 90%; stretches Al–O and Ga–O"}, {"frequency_cm-1": 719, "symmetry": "B1", "area_percent_of_strongest": 66, "kinetic_energy_and_motion": "O 81%; stretches Ga–O and Al–O"}, {"frequency_cm-1": 728, "symmetry": "B2", "area_percent_of_strongest": 1, "kinetic_energy_and_motion": "O 88%; stretches Al–O"}, {"frequency_cm-1": 733, "symmetry": "B2", "area_percent_of_strongest": 4, "kinetic_energy_and_motion": "O 94%; stretches Ga–O"}, {"frequency_cm-1": 735, "symmetry": "B1", "area_percent_of_strongest": "<1", "kinetic_energy_and_motion": "O 92%; stretches Ga–O"}, {"frequency_cm-1": 748, "symmetry": "A2", "area_percent_of_strongest": 16, "kinetic_energy_and_motion": "O 94%; stretches Ga–O"}, {"frequency_cm-1": 758, "symmetry": "A1", "area_percent_of_strongest": 23, "kinetic_energy_and_motion": "O 88%; stretches Al–O"}, {"frequency_cm-1": 760, "symmetry": "B2", "area_percent_of_strongest": 18, "kinetic_energy_and_motion": "O 88%; stretches Ga–O and Al–O"}, {"frequency_cm-1": 763, "symmetry": "A2", "area_percent_of_strongest": "<1", "kinetic_energy_and_motion": "O 96%; stretches Ga–O"}, {"frequency_cm-1": 771, "symmetry": "B2", "area_percent_of_strongest": "<1", "kinetic_energy_and_motion": "O 93%; stretches Al–O and Ga–O"}, {"frequency_cm-1": 776, "symmetry": "A1", "area_percent_of_strongest": 92, "kinetic_energy_and_motion": "O 93%; stretches Ga–O"}, {"frequency_cm-1": 776, "symmetry": "B1", "area_percent_of_strongest": 16, "kinetic_energy_and_motion": "O 77%, Al 20%; stretches Al–O and Ga–O"}, {"frequency_cm-1": 781, "symmetry": "A2", "area_percent_of_strongest": "<1", "kinetic_energy_and_motion": "O 84%; stretches Al–O"}, {"frequency_cm-1": 839, "symmetry": "B1", "area_percent_of_strongest": 9, "kinetic_energy_and_motion": "O 77%, Al 19%; stretches Al–O and Ga–O"}], "optical_modes_by_where_symmetry_allows_them": {"Raman": "30A2", "Raman and infrared": "29A1 + 29B1 + 29B2"}, "mean_electronic_permittivity": 3.43}, "ground_state": {"method": "r²SCAN", "program": "dft", "energy_above_hull_meV_per_atom": 30, "magnetic_order": "none"}, "notes_on_the_results": {"notes": ["The line at 776 cm⁻¹ is 92% as strong as the strongest, so a small error could make them change places.", "In the vibration at 715 cm⁻¹, with the largest move of an atom taken as 0.1 Å, the first-order changes of length include −0.05 to +0.11 Å for Al–O (1.80 to 2.00 Å long, and changing most at 1.85) and −0.08 to 0.00 Å for Ga–O (1.81 to 2.01 Å long, and changing most at 1.81).", "For the three strongest lines, the sites with at least 15% of the kinetic energy are: O2 (53%) and O5 (19%) in the A1 line at 715 cm⁻¹; O6 (41%) and O3 (39%) in the A1 line at 776 cm⁻¹; O2 (41%) in the B1 line at 719 cm⁻¹. An element's sites are numbered in the structure's order.", "Polar modes are given at their transverse frequencies, with only the Raman area that is scattered within about 15 cm⁻¹ of those. Their longitudinal and oblique waves scatter at other frequencies, up to 852 cm⁻¹, and are left out of the lines, the total and the shares."]}, "run_times": {"this_property": ["r²SCAN DFPT Γ-point phonons, permittivity and Born charges with their ground state (40 atoms, 24 k-points, further k-points of its own for the field's response): 2.5 min on 16 vCPUs (AMD EPYC).", "r²SCAN DFPT Raman tensors and χ⁽²⁾ with their ground state (40 atoms, 16 k-points, 45-point k-mesh for the density and further k-points of its own for the field's response): 4.5 min on 16 vCPUs (AMD EPYC).", "Together these used 1.9 vCPU-hours."]}}